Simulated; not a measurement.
{"formula": "YAgSnTe3", "space_group": "Cmcm", "property": "spin–orbit splittings at the band edges", "method": {"name": "r²SCAN with spin–orbit coupling", "program": "dft", "known_error": "In our tests on 11 semiconductors with no atom heavier than tellurium, r²SCAN's split-off energies were typically 5% under the measured ones (in Carrier and Wei, arXiv:cond-mat/0403409), while its gaps are usually too narrow, and its spin splittings have had only one test against measurement (Sakano et al., arXiv:1205.3005)."}, "notes": ["The bands, and so the gap, were made self-consistent with spin–orbit coupling, with no atom moved.", "The crystal has an inversion, which with time reversal keeps every level twofold, so no band's spins are split.", "Coordinates of k are in the reciprocal axes of the conventional cell.", "The remaining notes are on the crystal's structure and ground state.", "r²SCAN+rVV10 puts Cu's and Ag's filled d levels too high, so such a compound's gap is typically 0.6 to 1.1 eV too narrow, and can close."], "values": {"r²SCAN_gap_without_the_coupling_eV": 0.43, "r²SCAN_gap_with_the_coupling_eV": 0.33, "valence_top_at": "near k = (0.15, 0, 0)", "conduction_bottom_at": "zone-boundary point k = (0.5, 0.5, 0)", "valence_spin_splitting_meV": 0, "valence_spin_splitting_coefficient_α_eV_Å": 0, "conduction_spin_splitting_meV": 0, "conduction_spin_splitting_coefficient_α_eV_Å": 0}, "structure": {"cell": {"a": 4.31, "b": 14.525, "c": 11.168}, "sites": [["Ag", "4c", 0, 0.4746, 0.25], ["Y", "4a", 0, 0, 0], ["Sn", "4c", 0, 0.7681, 0.25], ["Te", "4c", 0, 0.098, 0.25], ["Te", "8f", 0, 0.3532, 0.0584]], "relaxed_in": "r²SCAN+rVV10", "starting_structure": "a calculated one from the Open Quantum Materials Database"}, "ground_state": {"method": "r²SCAN+rVV10", "program": "dft", "energy_above_hull_meV_per_atom": 54, "magnetic_order": "none"}, "notes_on_the_results": {"notes": ["Without the coupling, neither edge is a threefold level that lies clear of the other bands, so no split-off energy is given."]}, "run_times": {"this_property": ["r²SCAN single point, 2 runs (12 atoms): 14 s (24 k-points) and 25 s (120 k-points) on 4 vCPUs (Intel Xeon).", "r²SCAN single point with band energies, 2 runs (12 atoms, 80 k-points): 12 s (bands at 38 k-points) and 32 s (bands at 100 k-points) on 16 vCPUs (Intel Xeon).", "r²SCAN single point with band energies, 2 runs (12 atoms, 80 k-points, bands at 15 k-points): 36 to 45 s each on 4 vCPUs (Intel Xeon).", "r²SCAN+SOC single point with band energies (12 atoms, 81 k-points, with a search for the band edges over many further k-points): 27 s on 16 vCPUs (AMD EPYC).", "Together these used 27 vCPU-minutes."]}}